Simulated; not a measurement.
{"material": "ScP on SiGe(110)", "family": "metallic compounds on silicon and germanium", "design": {"semiconductor": "SiGe", "face": "(110)", "contact": "ScP"}, "name": "ScP on SiGe(110)", "semiconductor": "SiGe", "semiconductor_face": "(110)", "contact": "ScP", "contact_structure": "relaxed from COD 2310238", "contact_space_group": "Fm-3m", "spin": "none, so any magnetic order is left out", "terminating_element": null, "segregated_element": null, "method": "Periodic cells of alternating semiconductor and contact, each with two interfaces and its own orientation of the contact, which takes the strain. The learned potential PET-MAD chose each cell's endings and arrangement. Our DFT code then relaxed all but the semiconductor's middle in r²SCAN (PAW, 480 eV). A barrier joins r²SCAN's Fermi level to the bulk's HSE06 band edges through the electrostatic potential in that middle, with spin–orbit coupling in the valence edge. It and the interface energy are means of the cell's two interfaces. The interface energy is against the bulk semiconductor and the strained contact, whose strain energy is the learned potential's, at the chemical potentials given, which are in the middle of any range that is left free, and against the pure element for any added atoms. That with no reservoir has each cell at the potentials that favour it least, of those that the two crystals allow. A relaxation has settled once its forces are under 0.12 eV/Å and the next step promises under 0.03 eV, or once they are under 0.35 eV/Å and two steps have gained under 0.03 eV.", "check_against_measurements": {"summary": "This method failed its comparison with measurements on such contacts. Against published barriers of 12 compound contacts on Si and Ge, half of them sputtered nitrides and most with one reading, it was 0.30 eV off (root mean square). The difference between two contacts was 0.36 eV off, which is worse than the 0.26 eV of predicting none, and had the right sign in only 7 of 18 pairs that differ by 0.2 eV or more. Three of the nitrides, including the worst miss, had an amorphous layer at the interface, which the calculation lacks, but it fails without them too. SiGe and interface energies are unchecked. So these values are this method's, and aren't known to be a real contact's.", "properties": {}}, "notes": ["every interface is clean and at 0 K; the search lets the outer 3 to 4 Å of each crystal mix, which for a reactive metal can take up most or all of the contact, as that may be only 11 Å thick", "the search is short and can miss the lowest arrangement, and the barriers have no image lowering or band bending", "the k-mesh is shifted to leave out the zone's centre, so states at a band's very edge aren't sampled; a negative barrier means that the Fermi level lies in the band, and its size is rough", "VASP supplied the band edges' small steps from the k-mesh to the true extrema, and the spin–orbit shift", "SiGe is an ordered crystal, which stands for the alloy with equal parts"], "caution": "Some of these results are doubtful; see the notes after them.", "electron_barrier_eV": 0.63, "hole_barrier_eV": 0.41, "hse06_band_gap_eV": 1.03, "interface_energy_J_per_m2": 0.94, "interface_energy_with_no_reservoir_J_per_m2": 1.88, "values_are": "means over the cells", "cells_without_a_result": 0, "barrier_standard_error_eV": 0.1, "barrier_standard_error_is": "from the difference between a cell's two interfaces", "chemical_potentials_against_the_elements_eV": {"Si": 0.01, "Ge": 0.01, "Sc": -1.71, "P": -1.71}, "cells": [{"contact_face": "(110)", "contact_strains_percent": [4.3, 4.3], "area_angstrom2": 43.5, "formula": "Ge25P10Sc16Si24", "electron_barrier_eV": 0.39, "hole_barrier_eV": 0.65, "interface_energy_J_per_m2": 0.76, "rough_electron_barriers_at_the_semiconductors_upper_and_lower_faces_from_the_field_in_its_middle_eV": [0.0, 0.78], "depth_of_the_deepest_atom_whose_bonding_differs_from_the_bulks_angstrom": 3.9, "k_mesh": [4, 4, 1], "largest_force_eV_per_angstrom": 0.07, "relaxation_settled": true, "thickest_mixed_layer_angstrom": 2.0, "contact_atoms": 26, "contact_atoms_over_3.6_angstrom_from_the_semiconductors": 15, "structure_from_the_learned_potential": {"lattice_angstrom": [[3.921, 5.545, 0.0], [-3.921, 5.545, 0.0], [0.303, 0.063, 35.31]], "species": ["Sc", "P", "Sc", "P", "Sc", "Sc", "Si", "Ge", "Si", "Ge", "Si", "Ge", "Si", "Si", "Si", "Ge", "Ge", "Si", "Si", "Ge", "Ge", "Si", "Si", "Ge", "Ge", "Si", "Si", "Ge", "Ge", "Si", "Si", "Ge", "Ge", "Si", "Si", "Ge", "Ge", "Si", "Si", "Ge", "Ge", "Si", "Si", "Ge", "Ge", "Ge", "Si", "Si", "Ge", "Si", "Si", "Ge", "Ge", "Sc", "Sc", "Ge", "Ge", "Sc", "Sc", "P", "Sc", "P", "Sc", "Sc", "Sc", "P", "P", "Sc", "Sc", "P", "P", "Sc", "Sc", "P", "P"], "cartesian_positions_angstrom": [[-2.119, 4.338, -13.974], [1.821, 7.12, -13.926], [1.81, 4.381, -13.91], [-2.074, 7.103, -13.894], [-0.15, 1.617, -12.183], [-0.072, 7.115, -12.098], [-0.3, 4.358, -11.947], [-0.034, 9.892, -11.835], [1.73, 3.582, -11.07], [1.994, 7.061, -9.958], [0.38, 5.254, -9.887], [-1.865, 6.963, -9.834], [-3.887, 5.593, -9.789], [1.937, 8.298, -7.912], [-1.948, 8.308, -7.842], [0.006, 9.719, -7.834], [-0.013, 4.121, -7.814], [-3.915, 5.559, -5.879], [0.002, 5.543, -5.886], [-1.945, 6.933, -5.874], [1.96, 6.941, -5.907], [-1.96, 8.317, -3.921], [-1.96, 2.772, -3.921], [0.0, 9.703, -3.921], [0.0, 4.158, -3.921], [0.0, 0.0, -1.96], [0.0, 5.545, -1.96], [-1.96, 6.931, -1.96], [1.96, 6.931, -1.96], [-1.96, 8.317, 0.0], [-1.96, 2.772, 0.0], [0.0, 9.703, 0.0], [0.0, 4.158, 0.0], [-3.921, 5.545, 1.96], [0.0, 5.545, 1.96], [-1.96, 6.931, 1.96], [1.96, 6.931, 1.96], [1.96, 2.772, 3.921], [-1.96, 2.772, 3.921], [0.0, 9.703, 3.921], [0.0, 4.158, 3.921], [-3.899, 5.544, 5.903], [0.007, 5.529, 5.872], [-1.945, 6.936, 5.884], [1.97, 6.912, 5.874], [-0.145, 4.132, 7.813], [-2.046, 8.365, 7.843], [1.546, 7.948, 8.017], [-0.048, 9.742, 7.884], [0.245, 6.224, 9.075], [0.174, 0.122, 9.834], [-1.831, 7.129, 9.928], [2.241, 7.1, 10.215], [-1.536, 4.223, 10.251], [1.838, 4.271, 10.333], [0.179, 9.915, 11.934], [0.129, 4.365, 12.238], [0.156, 7.074, 12.18], [0.187, 1.68, 12.369], [2.097, 7.181, 14.04], [2.126, 4.424, 14.041], [-1.761, 7.184, 14.042], [-1.812, 4.422, 14.056], [0.175, 7.186, 15.888], [0.161, 1.635, 15.895], [0.157, 9.956, 15.869], [0.161, 4.408, 15.892], [-1.79, 4.408, 17.715], [2.114, 4.41, 17.714], [-1.798, 7.18, 17.718], [2.129, 7.182, 17.726], [0.159, 7.185, 19.56], [0.181, 1.635, 19.559], [0.149, 9.952, 19.565], [0.164, 4.406, 19.575]]}, "structure_relaxed_in_r2scan": {"lattice_angstrom": [[3.921, 5.545, 0.0], [-3.921, 5.545, 0.0], [0.263, 0.07, 35.216]], "species": ["Sc", "P", "Sc", "P", "Sc", "Sc", "Si", "Ge", "Si", "Ge", "Si", "Ge", "Si", "Si", "Si", "Ge", "Ge", "Si", "Si", "Ge", "Ge", "Si", "Si", "Ge", "Ge", "Si", "Si", "Ge", "Ge", "Si", "Si", "Ge", "Ge", "Si", "Si", "Ge", "Ge", "Si", "Si", "Ge", "Ge", "Si", "Si", "Ge", "Ge", "Ge", "Si", "Si", "Ge", "Si", "Si", "Ge", "Ge", "Sc", "Sc", "Ge", "Ge", "Sc", "Sc", "P", "Sc", "P", "Sc", "Sc", "Sc", "P", "P", "Sc", "Sc", "P", "P", "Sc", "Sc", "P", "P"], "cartesian_positions_angstrom": [[-2.1, 4.351, -13.975], [1.849, 7.144, -13.881], [1.856, 4.366, -13.901], [-2.055, 7.104, -13.85], [-0.144, 1.597, -12.154], [-0.047, 7.09, -12.071], [-0.269, 4.334, -11.918], [-0.004, 9.86, -11.795], [1.757, 3.567, -11.018], [1.992, 7.06, -9.952], [0.35, 5.283, -9.878], [-1.897, 6.979, -9.826], [-3.915, 5.572, -9.755], [1.935, 8.286, -7.887], [-1.976, 8.327, -7.841], [0.002, 9.707, -7.815], [-0.038, 4.139, -7.808], [-3.914, 5.555, -5.869], [-0.009, 5.549, -5.872], [-1.955, 6.942, -5.872], [1.956, 6.933, -5.893], [-1.96, 8.317, -3.921], [-1.96, 2.772, -3.921], [0.0, 9.703, -3.921], [0.0, 4.158, -3.921], [0.0, 0.0, -1.96], [0.0, 5.545, -1.96], [-1.96, 6.931, -1.96], [1.96, 6.931, -1.96], [-1.96, 8.317, 0.0], [-1.96, 2.772, 0.0], [0.0, 9.703, 0.0], [0.0, 4.158, 0.0], [-3.921, 5.545, 1.96], [0.0, 5.545, 1.96], [-1.96, 6.931, 1.96], [1.96, 6.931, 1.96], [1.96, 2.772, 3.921], [-1.96, 2.772, 3.921], [0.0, 9.703, 3.921], [0.0, 4.158, 3.921], [-3.888, 5.548, 5.889], [0.028, 5.5, 5.894], [-1.915, 6.92, 5.874], [1.977, 6.911, 5.874], [-0.097, 4.075, 7.816], [-1.992, 8.305, 7.842], [1.594, 7.963, 8.006], [-0.022, 9.741, 7.885], [0.222, 6.214, 9.029], [0.14, 0.116, 9.823], [-1.842, 7.097, 9.956], [2.205, 7.076, 10.208], [-1.594, 4.194, 10.215], [1.839, 4.234, 10.303], [0.156, 9.935, 11.939], [0.112, 4.395, 12.204], [0.14, 7.132, 12.199], [0.165, 1.681, 12.356], [2.086, 7.208, 14.01], [2.112, 4.444, 14.07], [-1.781, 7.21, 14.012], [-1.837, 4.437, 14.08], [0.157, 7.197, 15.867], [0.149, 1.654, 15.88], [0.146, 9.97, 15.845], [0.147, 4.427, 15.849], [-1.797, 4.427, 17.681], [2.099, 4.425, 17.683], [-1.807, 7.203, 17.684], [2.116, 7.201, 17.685], [0.156, 7.19, 19.5], [0.162, 1.645, 19.5], [0.131, 9.966, 19.516], [0.162, 4.424, 19.536]]}}, {"contact_face": "(110)", "contact_strains_percent": [4.3, 4.3], "area_angstrom2": 65.2, "formula": "Ge41P19Sc21Si39", "electron_barrier_eV": 0.7, "hole_barrier_eV": 0.34, "interface_energy_J_per_m2": 0.94, "k_mesh": [4, 4, 1], "largest_force_eV_per_angstrom": 0.112, "relaxation_settled": true, "thickest_mixed_layer_angstrom": 0.1, "contact_atoms": 40, "contact_atoms_over_3.6_angstrom_from_the_semiconductors": 26, "structure_from_the_learned_potential": {"lattice_angstrom": [[3.921, 5.545, 0.0], [-7.841, 5.545, 0.0], [2.591, -1.87, 38.771]], "species": ["P", "Sc", "P", "Sc", "Sc", "P", "Sc", "Sc", "Sc", "Ge", "P", "P", "Si", "Si", "Ge", "Si", "Ge", "Ge", "Ge", "Ge", "Si", "Si", "Si", "Ge", "Si", "Si", "Ge", "Ge", "Si", "Ge", "Si", "Si", "Si", "Ge", "Ge", "Ge", "Si", "Si", "Si", "Ge", "Ge", "Ge", "Si", "Si", "Si", "Ge", "Ge", "Ge", "Si", "Si", "Si", "Ge", "Ge", "Ge", "Si", "Si", "Si", "Ge", "Ge", "Ge", "Si", "Si", "Si", "Ge", "Ge", "Ge", "Si", "Si", "Si", "Ge", "Ge", "Ge", "Ge", "Si", "Ge", "Ge", "Si", "Si", "Ge", "Si", "Si", "Si", "Ge", "Ge", "Ge", "Ge", "Si", "Ge", "Si", "Si", "P", "P", "Ge", "Sc", "Sc", "Sc", "P", "Sc", "Sc", "P", "Sc", "P", "Sc", "Sc", "Sc", "P", "P", "P", "Sc", "Sc", "Sc", "P", "P", "P", "Sc", "Sc", "Sc", "P", "P", "P"], "cartesian_positions_angstrom": [[-4.244, 4.479, -15.744], [-1.632, 5.453, -15.72], [-5.525, 8.071, -15.733], [-0.292, 1.549, -15.704], [-2.922, 9.045, -15.687], [0.997, 6.267, -15.648], [0.232, 8.21, -14.006], [1.768, 4.341, -13.988], [-4.9, 6.266, -13.92], [-0.976, 3.507, -13.881], [-2.279, 7.22, -13.786], [-3.565, 10.848, -13.791], [-5.79, 8.122, -11.856], [-1.968, 8.269, -11.814], [-4.011, 4.33, -11.844], [-2.032, 2.842, -11.762], [-3.894, 9.711, -11.728], [0.096, 4.056, -11.68], [-1.986, 6.883, -9.848], [1.961, 6.93, -9.843], [-0.001, 5.55, -9.832], [-7.808, 5.606, -9.816], [-3.944, 5.496, -9.78], [-5.829, 6.961, -9.761], [-1.968, 8.288, -7.881], [-1.951, 2.761, -7.86], [-3.902, 9.728, -7.866], [-0.001, 4.17, -7.854], [-5.87, 8.353, -7.826], [-3.921, 4.122, -7.825], [-3.923, 5.537, -5.883], [-7.829, 5.545, -5.886], [-0.003, 5.549, -5.886], [-1.966, 6.931, -5.891], [-5.873, 6.939, -5.881], [1.97, 6.926, -5.888], [-1.96, 8.317, -3.921], [-5.881, 8.317, -3.921], [-1.96, 2.772, -3.921], [-3.921, 4.158, -3.921], [-3.921, 9.703, -3.921], [0.0, 4.158, -3.921], [-3.921, 5.545, -1.96], [0.0, 0.0, -1.96], [0.0, 5.545, -1.96], [-1.96, 6.931, -1.96], [-5.881, 6.931, -1.96], [1.96, 6.931, -1.96], [-1.96, 8.317, 0.0], [-5.881, 8.317, 0.0], [-1.96, 2.772, 0.0], [-3.921, 4.158, 0.0], [-3.921, 9.703, 0.0], [0.0, 4.158, 0.0], [-3.921, 5.545, 1.96], [-7.841, 5.545, 1.96], [0.0, 5.545, 1.96], [-1.96, 6.931, 1.96], [-5.881, 6.931, 1.96], [1.96, 6.931, 1.96], [-1.96, 8.317, 3.921], [1.96, 2.772, 3.921], [-1.96, 2.772, 3.921], [-3.921, 4.158, 3.921], [-3.921, 9.703, 3.921], [0.0, 4.158, 3.921], [-3.929, 5.549, 5.887], [-7.85, 5.535, 5.884], [0.006, 5.544, 5.886], [-1.956, 6.925, 5.888], [-5.893, 6.929, 5.891], [1.963, 6.937, 5.88], [-3.933, 9.661, 7.824], [-1.96, 2.805, 7.824], [-3.931, 4.166, 7.853], [0.007, 4.181, 7.865], [-1.961, 8.303, 7.861], [-5.901, 8.284, 7.882], [-1.924, 1.409, 9.756], [-3.961, 11.033, 9.779], [0.018, 5.6, 9.817], [-3.935, 5.546, 9.832], [-1.974, 6.925, 9.843], [-5.923, 6.874, 9.846], [-3.842, 4.056, 11.684], [0.006, 4.154, 11.723], [-2.048, 8.391, 11.751], [-4.035, 9.862, 11.838], [-5.91, 8.255, 11.812], [-1.886, 2.568, 11.848], [0.332, 5.286, 13.786], [-6.224, 7.204, 13.782], [-1.0, 9.021, 13.879], [2.918, 6.249, 13.918], [-2.174, 4.32, 13.988], [-3.712, 8.192, 14.0], [-2.947, 6.251, 15.644], [0.974, 3.484, 15.684], [-0.314, 7.07, 15.703], [-1.63, 2.505, 15.732], [-5.576, 5.434, 15.714], [-4.268, 10.003, 15.741], [-3.574, 8.106, 17.548], [2.933, 6.251, 17.576], [-2.316, 4.398, 17.547], [-6.206, 7.194, 17.551], [0.309, 5.308, 17.552], [-0.988, 9.027, 17.497], [0.978, 3.468, 19.401], [-0.334, 7.189, 19.364], [-5.559, 5.326, 19.385], [-1.64, 2.556, 19.384], [-2.955, 6.257, 19.368], [-4.248, 9.941, 19.398], [-2.292, 4.408, 21.191], [-3.622, 8.091, 21.218], [2.961, 6.254, 21.217], [-0.997, 9.007, 21.219], [-6.213, 7.169, 21.269], [0.328, 5.349, 21.217]]}, "structure_relaxed_in_r2scan": {"lattice_angstrom": [[3.921, 5.545, 0.0], [-7.841, 5.545, 0.0], [2.587, -1.851, 38.698]], "species": ["P", "Sc", "P", "Sc", "Sc", "P", "Sc", "Sc", "Sc", "Ge", "P", "P", "Si", "Si", "Ge", "Si", "Ge", "Ge", "Ge", "Ge", "Si", "Si", "Si", "Ge", "Si", "Si", "Ge", "Ge", "Si", "Ge", "Si", "Si", "Si", "Ge", "Ge", "Ge", "Si", "Si", "Si", "Ge", "Ge", "Ge", "Si", "Si", "Si", "Ge", "Ge", "Ge", "Si", "Si", "Si", "Ge", "Ge", "Ge", "Si", "Si", "Si", "Ge", "Ge", "Ge", "Si", "Si", "Si", "Ge", "Ge", "Ge", "Si", "Si", "Si", "Ge", "Ge", "Ge", "Ge", "Si", "Ge", "Ge", "Si", "Si", "Ge", "Si", "Si", "Si", "Ge", "Ge", "Ge", "Ge", "Si", "Ge", "Si", "Si", "P", "P", "Ge", "Sc", "Sc", "Sc", "P", "Sc", "Sc", "P", "Sc", "P", "Sc", "Sc", "Sc", "P", "P", "P", "Sc", "Sc", "Sc", "P", "P", "P", "Sc", "Sc", "Sc", "P", "P", "P"], "cartesian_positions_angstrom": [[-4.224, 4.448, -15.7], [-1.632, 5.406, -15.708], [-5.527, 8.054, -15.713], [-0.281, 1.536, -15.719], [-2.917, 9.026, -15.714], [0.999, 6.247, -15.591], [0.178, 8.183, -13.988], [1.821, 4.311, -13.994], [-4.902, 6.254, -13.926], [-0.985, 3.426, -13.821], [-2.293, 7.23, -13.77], [-3.55, 10.812, -13.798], [-5.752, 8.132, -11.841], [-1.986, 8.265, -11.788], [-4.056, 4.359, -11.844], [-2.04, 2.952, -11.701], [-3.879, 9.735, -11.72], [0.141, 4.102, -11.701], [-1.993, 6.882, -9.835], [1.965, 6.95, -9.846], [0.007, 5.57, -9.818], [-7.81, 5.618, -9.81], [-3.955, 5.497, -9.758], [-5.833, 6.974, -9.746], [-1.973, 8.29, -7.867], [-1.952, 2.771, -7.859], [-3.9, 9.738, -7.858], [0.003, 4.174, -7.855], [-5.865, 8.362, -7.818], [-3.928, 4.122, -7.818], [-3.926, 5.535, -5.88], [-7.827, 5.549, -5.881], [-0.004, 5.551, -5.886], [-1.971, 6.932, -5.887], [-5.871, 6.944, -5.881], [1.969, 6.932, -5.891], [-1.96, 8.317, -3.921], [-5.881, 8.317, -3.921], [-1.96, 2.772, -3.921], [-3.921, 4.158, -3.921], [-3.921, 9.703, -3.921], [0.0, 4.158, -3.921], [-3.921, 5.545, -1.96], [0.0, 0.0, -1.96], [0.0, 5.545, -1.96], [-1.96, 6.931, -1.96], [-5.881, 6.931, -1.96], [1.96, 6.931, -1.96], [-1.96, 8.317, 0.0], [-5.881, 8.317, 0.0], [-1.96, 2.772, 0.0], [-3.921, 4.158, 0.0], [-3.921, 9.703, 0.0], [0.0, 4.158, 0.0], [-3.921, 5.545, 1.96], [-7.841, 5.545, 1.96], [0.0, 5.545, 1.96], [-1.96, 6.931, 1.96], [-5.881, 6.931, 1.96], [1.96, 6.931, 1.96], [-1.96, 8.317, 3.921], [1.96, 2.772, 3.921], [-1.96, 2.772, 3.921], [-3.921, 4.158, 3.921], [-3.921, 9.703, 3.921], [0.0, 4.158, 3.921], [-3.93, 5.548, 5.888], [-7.852, 5.532, 5.881], [0.008, 5.547, 5.883], [-1.957, 6.93, 5.891], [-5.897, 6.93, 5.888], [1.965, 6.942, 5.881], [-3.938, 9.662, 7.82], [-1.954, 2.811, 7.821], [-3.927, 4.169, 7.857], [0.011, 4.188, 7.86], [-1.962, 8.309, 7.862], [-5.903, 8.284, 7.871], [-1.925, 1.421, 9.75], [-3.968, 11.032, 9.762], [0.018, 5.61, 9.814], [-3.927, 5.562, 9.822], [-1.97, 6.942, 9.848], [-5.927, 6.874, 9.839], [-3.802, 4.085, 11.702], [0.023, 4.182, 11.725], [-2.061, 8.482, 11.709], [-4.073, 9.894, 11.85], [-5.925, 8.255, 11.795], [-1.848, 2.578, 11.846], [0.348, 5.257, 13.807], [-6.234, 7.221, 13.779], [-1.007, 8.972, 13.828], [2.915, 6.247, 13.935], [-2.121, 4.302, 14.004], [-3.762, 8.176, 13.997], [-2.944, 6.24, 15.602], [0.979, 3.471, 15.725], [-0.306, 7.074, 15.728], [-1.633, 2.5, 15.724], [-5.576, 5.396, 15.723], [-4.249, 9.984, 15.713], [-3.586, 8.108, 17.552], [2.942, 6.238, 17.566], [-2.306, 4.384, 17.552], [-6.205, 7.178, 17.526], [0.324, 5.297, 17.532], [-0.984, 9.018, 17.475], [0.983, 3.464, 19.376], [-0.334, 7.17, 19.339], [-5.556, 5.32, 19.356], [-1.636, 2.546, 19.357], [-2.949, 6.25, 19.336], [-4.244, 9.936, 19.379], [-2.291, 4.397, 21.147], [-3.61, 8.078, 21.16], [2.95, 6.258, 21.165], [-0.985, 9.0, 21.178], [-6.21, 7.164, 21.24], [0.326, 5.335, 21.19]]}}, {"contact_face": "(100)", "contact_strains_percent": [4.3, -1.7], "area_angstrom2": 87.0, "formula": "Ge52P36Sc38Si52", "electron_barrier_eV": 0.62, "hole_barrier_eV": 0.42, "interface_energy_J_per_m2": 1.18, "k_mesh": [6, 2, 1], "largest_force_eV_per_angstrom": 0.088, "relaxation_settled": true, "thickest_mixed_layer_angstrom": 0.0, "contact_atoms": 74, "contact_atoms_over_3.6_angstrom_from_the_semiconductors": 50, "structure_from_the_learned_potential": {"lattice_angstrom": [[0.0, 5.545, 0.0], [-15.682, 0.0, 0.0], [6.499, 2.753, 42.096]], "species": ["P", "Sc", "P", "P", "Sc", "Sc", "Sc", "Sc", "P", "P", "P", "Sc", "P", "Sc", "Sc", "Sc", "P", "Sc", "P", "Sc", "Sc", "P", "P", "P", "Sc", "Si", "Si", "Ge", "Ge", "Ge", "Si", "Si", "Ge", "Si", "Ge", "Ge", "Ge", "Ge", "Si", "Si", "Si", "Si", "Si", "Ge", "Si", "Si", "Ge", "Ge", "Ge", "Si", "Si", "Si", "Si", "Ge", "Ge", "Ge", "Ge", "Si", "Si", "Si", "Si", "Ge", "Ge", "Ge", "Ge", "Si", "Si", "Si", "Si", "Ge", "Ge", "Ge", "Ge", "Si", "Si", "Si", "Si", "Ge", "Ge", "Ge", "Ge", "Si", "Si", "Si", "Si", "Ge", "Ge", "Ge", "Ge", "Si", "Si", "Si", "Si", "Ge", "Ge", "Ge", "Ge", "Si", "Si", "Si", "Si", "Ge", "Ge", "Ge", "Ge", "Ge", "Ge", "Ge", "Si", "Si", "Ge", "Si", "Si", "Si", "Si", "Si", "Ge", "Ge", "Ge", "Ge", "Si", "Ge", "Si", "Si", "Ge", "Ge", "Ge", "Si", "Si", "Sc", "P", "P", "P", "Sc", "Sc", "P", "Sc", "P", "Sc", "Sc", "Sc", "P", "Sc", "P", "P", "P", "Sc", "Sc", "Sc", "Sc", "P", "P", "Sc", "P", "Sc", "P", "Sc", "P", "Sc", "P", "Sc", "P", "Sc", "P", "Sc", "P", "Sc", "P", "Sc", "P", "Sc", "P", "Sc", "P", "Sc", "P", "Sc", "P"], "cartesian_positions_angstrom": [[-3.897, 4.786, -17.216], [-3.898, 2.012, -17.214], [-6.537, 2.047, -17.125], [-1.256, 2.046, -17.088], [-6.514, 4.817, -17.133], [-1.277, 4.815, -17.099], [-9.126, 2.071, -17.076], [-14.339, 2.069, -17.024], [-9.137, 4.833, -17.021], [-14.33, 4.831, -16.981], [-11.73, 2.045, -16.958], [-11.73, 4.808, -16.993], [-3.901, 1.949, -14.642], [-3.9, 4.705, -14.649], [-6.46, 2.041, -14.513], [-1.34, 2.04, -14.486], [-6.439, 4.839, -14.505], [-11.732, 2.109, -14.383], [-1.358, 4.839, -14.471], [-9.001, 4.84, -14.398], [-14.471, 4.836, -14.371], [-11.736, 4.9, -14.11], [-14.352, 2.025, -14.055], [-9.121, 2.032, -14.066], [-3.91, 1.442, -12.162], [-13.844, 2.716, -11.91], [-9.644, 2.71, -11.913], [-11.741, 3.974, -11.909], [-15.602, 4.372, -11.815], [-7.899, 4.376, -11.825], [-6.036, 2.874, -11.748], [-1.791, 2.88, -11.735], [-3.912, 4.232, -11.75], [-11.752, 5.484, -9.962], [-13.71, 1.339, -9.911], [-9.793, 1.338, -9.912], [-5.909, 1.431, -9.772], [-1.919, 1.43, -9.768], [-15.672, 5.549, -9.763], [-7.838, 5.543, -9.766], [-3.916, 5.555, -9.722], [-13.694, 2.745, -7.923], [-9.818, 2.745, -7.924], [-11.755, 4.161, -7.923], [-5.885, 2.785, -7.81], [-1.949, 2.787, -7.808], [-7.858, 4.145, -7.83], [-15.654, 4.145, -7.83], [-3.916, 4.158, -7.775], [-11.759, -0.014, -5.918], [-7.863, -0.001, -5.879], [-3.919, 0.025, -5.85], [0.026, -0.001, -5.88], [-13.701, 1.395, -5.911], [-9.815, 1.396, -5.912], [-5.893, 1.382, -5.868], [-1.941, 1.382, -5.867], [-9.802, 2.772, -3.921], [-5.881, 2.772, -3.921], [-1.96, 2.772, -3.921], [-13.722, 2.772, -3.921], [-11.762, 4.158, -3.921], [-7.841, 4.158, -3.921], [-3.921, 4.158, -3.921], [0.0, 4.158, -3.921], [-7.841, 0.0, -1.96], [-3.921, 0.0, -1.96], [0.0, 0.0, -1.96], [-11.762, 0.0, -1.96], [-9.802, 1.386, -1.96], [-5.881, 1.386, -1.96], [-1.96, 1.386, -1.96], [-13.722, 1.386, -1.96], [-5.881, 2.772, 0.0], [-1.96, 2.772, 0.0], [-13.722, 2.772, 0.0], [-9.802, 2.772, 0.0], [-7.841, 4.158, 0.0], [-3.921, 4.158, 0.0], [0.0, 4.158, 0.0], [-11.762, 4.158, 0.0], [-3.921, 0.0, 1.96], [0.0, 0.0, 1.96], [-11.762, 0.0, 1.96], [-7.841, 0.0, 1.96], [-5.881, 1.386, 1.96], [-1.96, 1.386, 1.96], [-13.722, 1.386, 1.96], [-9.802, 1.386, 1.96], [-1.96, 2.772, 3.921], [-13.722, 2.772, 3.921], [-9.802, 2.772, 3.921], [-5.881, 2.772, 3.921], [-3.921, 4.158, 3.921], [0.0, 4.158, 3.921], [-11.762, 4.158, 3.921], [-7.841, 4.158, 3.921], [-0.003, -0.016, 5.918], [-11.789, -0.002, 5.879], [-7.844, 0.024, 5.85], [-3.899, -0.003, 5.881], [-1.945, 1.393, 5.911], [-13.741, 1.393, 5.911], [-9.818, 1.38, 5.866], [-5.867, 1.381, 5.868], [-7.844, 4.154, 7.773], [-11.789, 4.14, 7.828], [-3.901, 4.14, 7.83], [-5.878, 2.782, 7.81], [-9.814, 2.783, 7.807], [-15.687, 4.157, 7.923], [-13.751, 2.741, 7.923], [-1.943, 2.74, 7.925], [-7.846, 5.551, 9.721], [-11.772, 5.543, 9.759], [-3.924, 5.538, 9.765], [-5.849, 1.426, 9.772], [-9.84, 1.425, 9.767], [-1.966, 1.332, 9.913], [-13.732, 1.331, 9.909], [-15.692, 5.478, 9.963], [-7.847, 4.222, 11.745], [-5.722, 2.873, 11.745], [-9.969, 2.868, 11.738], [-11.835, 4.366, 11.812], [-3.852, 4.366, 11.823], [-15.69, 3.962, 11.907], [-13.591, 2.705, 11.909], [-2.106, 2.698, 11.921], [-7.843, 1.433, 12.166], [-13.081, 2.01, 14.054], [-2.63, 2.013, 14.068], [-15.698, 4.882, 14.109], [-2.746, 4.824, 14.398], [-12.96, 4.823, 14.375], [-5.308, 4.822, 14.498], [-15.7, 2.089, 14.387], [-10.391, 4.818, 14.473], [-5.29, 2.027, 14.511], [-10.409, 2.02, 14.491], [-7.849, 4.69, 14.648], [-7.849, 1.933, 14.644], [-15.699, 4.789, 16.989], [-15.7, 2.026, 16.959], [-2.611, 4.816, 17.02], [-13.101, 4.814, 16.983], [-2.621, 2.054, 17.071], [-13.089, 2.052, 17.021], [-5.232, 4.798, 17.128], [-10.47, 4.796, 17.098], [-5.21, 2.028, 17.124], [-10.491, 2.026, 17.091], [-7.848, 1.995, 17.215], [-7.85, 4.768, 17.216], [-5.23, 2.028, 19.781], [-2.62, 2.033, 19.698], [-2.624, 4.806, 19.714], [-15.7, 4.801, 19.637], [-10.467, 2.026, 19.732], [-7.843, 2.018, 19.814], [-7.846, 4.791, 19.813], [-5.225, 4.8, 19.787], [-15.699, 2.03, 19.669], [-13.092, 2.028, 19.631], [-13.084, 4.8, 19.656], [-10.471, 4.798, 19.737], [-5.231, 4.803, 22.426], [-2.628, 4.805, 22.395], [-2.624, 2.033, 22.38], [-15.705, 2.027, 22.307], [-10.462, 4.798, 22.366], [-7.839, 4.8, 22.464], [-7.845, 2.028, 22.441], [-5.23, 2.029, 22.457], [-15.7, 4.8, 22.314], [-13.087, 4.79, 22.282], [-13.083, 2.019, 22.283], [-10.459, 2.026, 22.36]]}, "structure_relaxed_in_r2scan": {"lattice_angstrom": [[0.0, 5.545, 0.0], [-15.682, 0.0, 0.0], [6.503, 2.749, 42.106]], "species": ["P", "Sc", "P", "P", "Sc", "Sc", "Sc", "Sc", "P", "P", "P", "Sc", "P", "Sc", "Sc", "Sc", "P", "Sc", "P", "Sc", "Sc", "P", "P", "P", "Sc", "Si", "Si", "Ge", "Ge", "Ge", "Si", "Si", "Ge", "Si", "Ge", "Ge", "Ge", "Ge", "Si", "Si", "Si", "Si", "Si", "Ge", "Si", "Si", "Ge", "Ge", "Ge", "Si", "Si", "Si", "Si", "Ge", "Ge", "Ge", "Ge", "Si", "Si", "Si", "Si", "Ge", "Ge", "Ge", "Ge", "Si", "Si", "Si", "Si", "Ge", "Ge", "Ge", "Ge", "Si", "Si", "Si", "Si", "Ge", "Ge", "Ge", "Ge", "Si", "Si", "Si", "Si", "Ge", "Ge", "Ge", "Ge", "Si", "Si", "Si", "Si", "Ge", "Ge", "Ge", "Ge", "Si", "Si", "Si", "Si", "Ge", "Ge", "Ge", "Ge", "Ge", "Ge", "Ge", "Si", "Si", "Ge", "Si", "Si", "Si", "Si", "Si", "Ge", "Ge", "Ge", "Ge", "Si", "Ge", "Si", "Si", "Ge", "Ge", "Ge", "Si", "Si", "Sc", "P", "P", "P", "Sc", "Sc", "P", "Sc", "P", "Sc", "Sc", "Sc", "P", "Sc", "P", "P", "P", "Sc", "Sc", "Sc", "Sc", "P", "P", "Sc", "P", "Sc", "P", "Sc", "P", "Sc", "P", "Sc", "P", "Sc", "P", "Sc", "P", "Sc", "P", "Sc", "P", "Sc", "P", "Sc", "P", "Sc", "P", "Sc", "P"], "cartesian_positions_angstrom": [[-3.904, 4.794, -17.224], [-3.903, 2.023, -17.222], [-6.542, 2.05, -17.137], [-1.261, 2.05, -17.099], [-6.513, 4.819, -17.156], [-1.289, 4.818, -17.12], [-9.133, 2.066, -17.089], [-14.343, 2.065, -17.036], [-9.144, 4.838, -17.008], [-14.331, 4.837, -16.964], [-11.734, 2.057, -16.904], [-11.735, 4.821, -17.007], [-3.906, 1.944, -14.619], [-3.904, 4.737, -14.657], [-6.448, 2.013, -14.544], [-1.363, 2.01, -14.517], [-6.451, 4.824, -14.546], [-11.737, 2.096, -14.294], [-1.359, 4.824, -14.517], [-8.99, 4.867, -14.363], [-14.492, 4.864, -14.334], [-11.739, 4.894, -14.1], [-14.373, 2.045, -14.027], [-9.11, 2.048, -14.037], [-3.912, 1.434, -12.127], [-13.873, 2.727, -11.842], [-9.621, 2.724, -11.849], [-11.746, 3.955, -11.878], [-15.581, 4.41, -11.778], [-7.921, 4.415, -11.791], [-6.036, 2.923, -11.789], [-1.792, 2.925, -11.779], [-3.914, 4.258, -11.755], [-11.751, 5.457, -9.914], [-13.698, 1.32, -9.881], [-9.805, 1.321, -9.884], [-5.905, 1.457, -9.799], [-1.924, 1.456, -9.794], [-15.675, 5.558, -9.731], [-7.833, 5.555, -9.737], [-3.915, 5.56, -9.704], [-13.698, 2.749, -7.908], [-9.813, 2.748, -7.909], [-11.755, 4.14, -7.894], [-5.876, 2.784, -7.817], [-1.956, 2.785, -7.815], [-7.847, 4.145, -7.82], [-15.665, 4.144, -7.816], [-3.916, 4.16, -7.77], [-11.758, -0.01, -5.912], [-7.853, -0.008, -5.873], [-3.918, 0.023, -5.848], [0.018, -0.007, -5.872], [-13.71, 1.389, -5.908], [-9.807, 1.389, -5.908], [-5.89, 1.382, -5.873], [-1.946, 1.382, -5.872], [-9.802, 2.772, -3.921], [-5.881, 2.772, -3.921], [-1.96, 2.772, -3.921], [-13.722, 2.772, -3.921], [-11.762, 4.158, -3.921], [-7.841, 4.158, -3.921], [-3.921, 4.158, -3.921], [0.0, 4.158, -3.921], [-7.841, 0.0, -1.96], [-3.921, 0.0, -1.96], [0.0, 0.0, -1.96], [-11.762, 0.0, -1.96], [-9.802, 1.386, -1.96], [-5.881, 1.386, -1.96], [-1.96, 1.386, -1.96], [-13.722, 1.386, -1.96], [-5.881, 2.772, 0.0], [-1.96, 2.772, 0.0], [-13.722, 2.772, 0.0], [-9.802, 2.772, 0.0], [-7.841, 4.158, 0.0], [-3.921, 4.158, 0.0], [0.0, 4.158, 0.0], [-11.762, 4.158, 0.0], [-3.921, 0.0, 1.96], [0.0, 0.0, 1.96], [-11.762, 0.0, 1.96], [-7.841, 0.0, 1.96], [-5.881, 1.386, 1.96], [-1.96, 1.386, 1.96], [-13.722, 1.386, 1.96], [-9.802, 1.386, 1.96], [-1.96, 2.772, 3.921], [-13.722, 2.772, 3.921], [-9.802, 2.772, 3.921], [-5.881, 2.772, 3.921], [-3.921, 4.158, 3.921], [0.0, 4.158, 3.921], [-11.762, 4.158, 3.921], [-7.841, 4.158, 3.921], [-0.002, -0.012, 5.913], [-11.778, -0.009, 5.873], [-7.842, 0.02, 5.85], [-3.908, -0.01, 5.875], [-1.954, 1.387, 5.908], [-13.733, 1.387, 5.907], [-9.814, 1.38, 5.872], [-5.87, 1.381, 5.873], [-7.842, 4.155, 7.771], [-11.776, 4.139, 7.817], [-3.911, 4.14, 7.821], [-5.883, 2.778, 7.82], [-9.803, 2.779, 7.818], [-15.686, 4.134, 7.894], [-13.743, 2.743, 7.91], [-1.946, 2.743, 7.912], [-7.842, 5.552, 9.706], [-11.765, 5.55, 9.733], [-3.925, 5.547, 9.74], [-5.852, 1.45, 9.802], [-9.834, 1.448, 9.797], [-1.952, 1.312, 9.885], [-13.741, 1.312, 9.883], [-15.688, 5.448, 9.917], [-7.842, 4.248, 11.756], [-5.721, 2.913, 11.794], [-9.964, 2.915, 11.783], [-11.856, 4.401, 11.78], [-3.833, 4.404, 11.793], [-15.69, 3.944, 11.881], [-13.564, 2.716, 11.845], [-2.133, 2.713, 11.851], [-7.844, 1.424, 12.13], [-13.062, 2.028, 14.028], [-2.642, 2.031, 14.038], [-15.695, 4.879, 14.105], [-2.762, 4.849, 14.364], [-12.942, 4.846, 14.338], [-5.301, 4.806, 14.549], [-15.697, 2.081, 14.297], [-10.393, 4.806, 14.52], [-5.304, 1.996, 14.545], [-10.39, 1.995, 14.519], [-7.847, 4.72, 14.658], [-7.846, 1.926, 14.622], [-15.697, 4.802, 17.009], [-15.699, 2.038, 16.906], [-2.606, 4.818, 17.008], [-13.102, 4.817, 16.966], [-2.618, 2.046, 17.09], [-13.09, 2.045, 17.039], [-5.238, 4.799, 17.158], [-10.461, 4.799, 17.122], [-5.208, 2.03, 17.138], [-10.49, 2.03, 17.1], [-7.848, 2.003, 17.224], [-7.847, 4.774, 17.226], [-5.231, 2.027, 19.801], [-2.616, 2.036, 19.704], [-2.627, 4.809, 19.724], [-15.699, 4.801, 19.638], [-10.468, 2.026, 19.746], [-7.844, 2.022, 19.82], [-7.847, 4.796, 19.818], [-5.224, 4.802, 19.805], [-15.697, 2.032, 19.669], [-13.094, 2.032, 19.636], [-13.081, 4.806, 19.662], [-10.472, 4.8, 19.745], [-5.234, 4.802, 22.438], [-2.631, 4.808, 22.402], [-2.621, 2.036, 22.382], [-15.706, 2.029, 22.302], [-10.462, 4.797, 22.361], [-7.836, 4.803, 22.472], [-7.849, 2.032, 22.445], [-5.231, 2.028, 22.469], [-15.699, 4.798, 22.306], [-13.086, 4.794, 22.288], [-13.083, 2.023, 22.29], [-10.458, 2.027, 22.363]]}}, {"contact_face": "(111)", "contact_strains_percent": [6.4, -4.7], "area_angstrom2": 87.0, "formula": "Ge53P28Sc35Si51", "electron_barrier_eV": 0.8, "hole_barrier_eV": 0.24, "interface_energy_J_per_m2": 0.87, "k_mesh": [4, 2, 1], "largest_force_eV_per_angstrom": 0.04, "relaxation_settled": true, "thickest_mixed_layer_angstrom": 0.0, "contact_atoms": 63, "contact_atoms_over_3.6_angstrom_from_the_semiconductors": 47, "structure_from_the_learned_potential": {"lattice_angstrom": [[3.921, 5.545, 0.0], [-11.762, 5.545, 0.0], [2.066, 0.301, 40.127]], "species": ["Sc", "Sc", "Sc", "Sc", "Sc", "Sc", "Sc", "P", "P", "P", "P", "P", "P", "P", "Sc", "Sc", "Sc", "Sc", "Sc", "Sc", "Sc", "Ge", "Si", "Si", "Si", "Ge", "Ge", "Ge", "Ge", "Ge", "Si", "Ge", "Si", "Si", "Ge", "Ge", "Si", "Si", "Si", "Si", "Ge", "Si", "Ge", "Ge", "Ge", "Si", "Si", "Si", "Si", "Ge", "Ge", "Ge", "Ge", "Si", "Si", "Si", "Si", "Ge", "Ge", "Ge", "Ge", "Si", "Si", "Si", "Si", "Ge", "Ge", "Ge", "Ge", "Si", "Si", "Si", "Si", "Ge", "Ge", "Ge", "Ge", "Si", "Si", "Si", "Si", "Ge", "Ge", "Ge", "Ge", "Si", "Si", "Si", "Si", "Ge", "Ge", "Ge", "Ge", "Si", "Si", "Si", "Si", "Ge", "Ge", "Ge", "Ge", "Ge", "Ge", "Ge", "Si", "Si", "Ge", "Si", "Si", "Si", "Ge", "Si", "Ge", "Si", "Ge", "Ge", "Si", "Ge", "Si", "Si", "Si", "Ge", "Ge", "Ge", "Si", "Sc", "Sc", "Sc", "Sc", "Sc", "Sc", "Sc", "P", "P", "P", "P", "P", "P", "P", "Sc", "Sc", "Sc", "Sc", "Sc", "Sc", "Sc", "P", "P", "P", "P", "P", "P", "P", "Sc", "Sc", "Sc", "Sc", "Sc", "Sc", "Sc", "P", "P", "P", "P", "P", "P", "P"], "cartesian_positions_angstrom": [[1.38, 5.222, -17.063], [-2.01, 3.66, -17.053], [-7.591, 8.41, -17.045], [0.842, 1.316, -17.04], [-1.468, 7.601, -17.016], [-8.167, 4.46, -17.013], [-4.832, 6.029, -17.012], [3.51, 5.041, -15.526], [-3.252, 1.705, -15.506], [-5.565, 8.168, -15.462], [0.04, 3.419, -15.457], [-2.794, 5.747, -15.42], [-6.117, 4.171, -15.41], [-8.853, 6.61, -15.393], [2.212, 3.307, -14.137], [-3.959, 3.707, -14.113], [-1.125, 1.545, -14.075], [-0.69, 5.553, -14.077], [-3.527, 7.865, -13.978], [-6.172, 10.288, -13.982], [-6.748, 6.266, -13.96], [-7.826, 4.249, -11.962], [-2.007, 2.99, -11.931], [-5.842, 8.123, -11.92], [-5.718, 2.769, -11.903], [-7.882, 9.604, -11.886], [0.14, 4.244, -11.858], [-9.916, 7.922, -11.769], [-3.96, 4.538, -11.704], [-1.95, 1.47, -9.948], [-7.921, 10.996, -9.882], [-1.883, 6.992, -9.852], [0.059, 5.559, -9.855], [-7.814, 5.466, -9.861], [-5.91, 6.98, -9.79], [-9.834, 6.754, -9.694], [-3.901, 5.677, -9.688], [-1.933, 2.778, -7.906], [-9.828, 8.27, -7.828], [-1.912, 8.328, -7.856], [0.02, 4.18, -7.872], [-5.914, 8.345, -7.835], [-7.899, 9.694, -7.855], [-7.82, 4.128, -7.861], [-3.882, 4.185, -7.813], [-7.838, 5.532, -5.898], [-3.907, 5.565, -5.863], [-0.024, -0.007, -5.889], [0.014, 5.542, -5.891], [-5.884, 6.936, -5.886], [-1.937, 6.94, -5.89], [-9.81, 6.906, -5.865], [-1.957, 1.409, -5.91], [-5.881, 8.317, -3.921], [-5.881, 2.772, -3.921], [1.96, 2.772, -3.921], [-1.96, 2.772, -3.921], [-7.841, 4.158, -3.921], [-3.921, 4.158, -3.921], [-7.841, 9.703, -3.921], [0.0, 4.158, -3.921], [-7.841, 5.545, -1.96], [-3.921, 5.545, -1.96], [0.0, 0.0, -1.96], [0.0, 5.545, -1.96], [-5.881, 6.931, -1.96], [-1.96, 6.931, -1.96], [-9.802, 6.931, -1.96], [-1.96, 1.386, -1.96], [-5.881, 8.317, 0.0], [-5.881, 2.772, 0.0], [1.96, 2.772, 0.0], [-1.96, 2.772, 0.0], [-7.841, 4.158, 0.0], [-3.921, 4.158, 0.0], [-7.841, 9.703, 0.0], [0.0, 4.158, 0.0], [-7.841, 5.545, 1.96], [-3.921, 5.545, 1.96], [0.0, 0.0, 1.96], [0.0, 5.545, 1.96], [-5.881, 6.931, 1.96], [-1.96, 6.931, 1.96], [-9.802, 6.931, 1.96], [-1.96, 1.386, 1.96], [-5.881, 8.317, 3.921], [-5.881, 2.772, 3.921], [1.96, 2.772, 3.921], [-1.96, 2.772, 3.921], [-7.841, 4.158, 3.921], [-3.921, 4.158, 3.921], [-7.841, 9.703, 3.921], [0.0, 4.158, 3.921], [-7.864, 5.54, 5.888], [-3.911, 5.545, 5.884], [-0.008, -0.031, 5.917], [0.009, 5.569, 5.862], [-5.891, 6.914, 5.867], [-1.959, 6.949, 5.899], [-9.821, 6.928, 5.891], [-1.938, 1.39, 5.886], [-3.876, 4.141, 7.834], [0.023, 4.199, 7.816], [-7.886, 4.157, 7.854], [-5.892, 2.82, 7.856], [-5.912, 8.291, 7.822], [-7.877, 9.671, 7.906], [-1.902, 2.772, 7.854], [-9.836, 8.275, 7.883], [0.021, 5.7, 9.7], [-5.894, 6.804, 9.698], [-3.87, 5.524, 9.79], [-1.968, 7.036, 9.849], [-7.911, 5.486, 9.858], [-1.882, 1.447, 9.867], [-9.881, 6.882, 9.866], [-7.869, 10.96, 9.96], [0.07, 4.513, 11.687], [-5.831, 7.96, 11.734], [1.746, 2.726, 11.836], [-1.86, 2.891, 11.855], [-3.882, 4.395, 11.896], [-7.961, 4.18, 11.887], [-7.825, 9.482, 11.952], [-1.915, 8.29, 11.962], [-2.977, 6.383, 13.944], [-6.223, 4.764, 13.964], [-3.582, 2.368, 13.965], [3.178, 5.63, 14.037], [-9.037, 7.168, 14.066], [-0.196, 3.747, 14.111], [-5.795, 8.883, 14.107], [-0.879, 6.021, 15.365], [-3.626, 8.467, 15.4], [1.988, 3.726, 15.427], [-6.954, 6.879, 15.424], [-10.391, 5.403, 15.452], [-4.187, 4.48, 15.452], [-1.501, 2.062, 15.537], [-5.491, 2.63, 16.996], [-4.907, 6.605, 17.0], [-8.278, 5.038, 16.996], [1.18, 5.779, 17.024], [-2.15, 4.233, 17.027], [-7.727, 8.989, 17.031], [0.65, 1.875, 17.04], [3.311, 5.549, 18.526], [-8.996, 7.142, 18.517], [-3.416, 2.37, 18.532], [-0.061, 3.962, 18.545], [-6.198, 4.755, 18.507], [-2.841, 6.344, 18.531], [-5.629, 8.728, 18.51], [-0.766, 6.079, 20.069], [-1.324, 2.107, 20.068], [-3.55, 8.461, 20.05], [-4.126, 4.478, 20.06], [-10.267, 5.292, 20.04], [-6.906, 6.861, 20.04], [2.046, 3.699, 20.052], [1.324, 5.806, 21.588], [0.783, 1.855, 21.579], [-5.402, 2.641, 21.605], [-2.048, 4.216, 21.599], [-8.181, 5.032, 21.581], [-4.832, 6.6, 21.58], [-7.613, 8.981, 21.562]]}, "structure_relaxed_in_r2scan": {"lattice_angstrom": [[3.921, 5.545, 0.0], [-11.762, 5.545, 0.0], [2.1, 0.299, 40.068]], "species": ["Sc", "Sc", "Sc", "Sc", "Sc", "Sc", "Sc", "P", "P", "P", "P", "P", "P", "P", "Sc", "Sc", "Sc", "Sc", "Sc", "Sc", "Sc", "Ge", "Si", "Si", "Si", "Ge", "Ge", "Ge", "Ge", "Ge", "Si", "Ge", "Si", "Si", "Ge", "Ge", "Si", "Si", "Si", "Si", "Ge", "Si", "Ge", "Ge", "Ge", "Si", "Si", "Si", "Si", "Ge", "Ge", "Ge", "Ge", "Si", "Si", "Si", "Si", "Ge", "Ge", "Ge", "Ge", "Si", "Si", "Si", "Si", "Ge", "Ge", "Ge", "Ge", "Si", "Si", "Si", "Si", "Ge", "Ge", "Ge", "Ge", "Si", "Si", "Si", "Si", "Ge", "Ge", "Ge", "Ge", "Si", "Si", "Si", "Si", "Ge", "Ge", "Ge", "Ge", "Si", "Si", "Si", "Si", "Ge", "Ge", "Ge", "Ge", "Ge", "Ge", "Ge", "Si", "Si", "Ge", "Si", "Si", "Si", "Ge", "Si", "Ge", "Si", "Ge", "Ge", "Si", "Ge", "Si", "Si", "Si", "Ge", "Ge", "Ge", "Si", "Sc", "Sc", "Sc", "Sc", "Sc", "Sc", "Sc", "P", "P", "P", "P", "P", "P", "P", "Sc", "Sc", "Sc", "Sc", "Sc", "Sc", "Sc", "P", "P", "P", "P", "P", "P", "P", "Sc", "Sc", "Sc", "Sc", "Sc", "Sc", "Sc", "P", "P", "P", "P", "P", "P", "P"], "cartesian_positions_angstrom": [[1.376, 5.235, -17.073], [-2.019, 3.662, -17.057], [-7.601, 8.427, -17.049], [0.829, 1.314, -17.055], [-1.48, 7.59, -17.027], [-8.182, 4.45, -17.019], [-4.85, 6.021, -17.013], [3.512, 5.052, -15.514], [-3.247, 1.705, -15.482], [-5.574, 8.166, -15.444], [0.048, 3.429, -15.448], [-2.806, 5.753, -15.392], [-6.122, 4.162, -15.393], [-8.857, 6.625, -15.366], [2.228, 3.323, -14.14], [-3.957, 3.709, -14.126], [-1.106, 1.557, -14.074], [-0.687, 5.544, -14.087], [-3.528, 7.876, -13.992], [-6.174, 10.291, -14.0], [-6.741, 6.269, -13.972], [-7.837, 4.245, -11.942], [-2.027, 2.985, -11.907], [-5.832, 8.127, -11.906], [-5.736, 2.772, -11.891], [-7.882, 9.613, -11.884], [0.14, 4.239, -11.844], [-9.939, 7.917, -11.766], [-3.967, 4.532, -11.695], [-1.947, 1.467, -9.925], [-7.914, 10.988, -9.861], [-1.89, 6.988, -9.843], [0.057, 5.563, -9.843], [-7.808, 5.467, -9.834], [-5.906, 6.975, -9.782], [-9.828, 6.748, -9.686], [-3.901, 5.674, -9.674], [-1.93, 2.783, -7.891], [-9.827, 8.265, -7.82], [-1.914, 8.32, -7.846], [0.024, 4.18, -7.866], [-5.91, 8.344, -7.83], [-7.9, 9.687, -7.842], [-7.818, 4.124, -7.848], [-3.888, 4.179, -7.81], [-7.838, 5.534, -5.894], [-3.908, 5.558, -5.864], [-0.024, -0.009, -5.885], [0.016, 5.541, -5.887], [-5.883, 6.937, -5.885], [-1.938, 6.935, -5.885], [-9.812, 6.907, -5.861], [-1.956, 1.407, -5.902], [-5.881, 8.317, -3.921], [-5.881, 2.772, -3.921], [1.96, 2.772, -3.921], [-1.96, 2.772, -3.921], [-7.841, 4.158, -3.921], [-3.921, 4.158, -3.921], [-7.841, 9.703, -3.921], [0.0, 4.158, -3.921], [-7.841, 5.545, -1.96], [-3.921, 5.545, -1.96], [0.0, 0.0, -1.96], [0.0, 5.545, -1.96], [-5.881, 6.931, -1.96], [-1.96, 6.931, -1.96], [-9.802, 6.931, -1.96], [-1.96, 1.386, -1.96], [-5.881, 8.317, 0.0], [-5.881, 2.772, 0.0], [1.96, 2.772, 0.0], [-1.96, 2.772, 0.0], [-7.841, 4.158, 0.0], [-3.921, 4.158, 0.0], [-7.841, 9.703, 0.0], [0.0, 4.158, 0.0], [-7.841, 5.545, 1.96], [-3.921, 5.545, 1.96], [0.0, 0.0, 1.96], [0.0, 5.545, 1.96], [-5.881, 6.931, 1.96], [-1.96, 6.931, 1.96], [-9.802, 6.931, 1.96], [-1.96, 1.386, 1.96], [-5.881, 8.317, 3.921], [-5.881, 2.772, 3.921], [1.96, 2.772, 3.921], [-1.96, 2.772, 3.921], [-7.841, 4.158, 3.921], [-3.921, 4.158, 3.921], [-7.841, 9.703, 3.921], [0.0, 4.158, 3.921], [-7.862, 5.544, 5.883], [-3.913, 5.542, 5.884], [-0.007, -0.025, 5.905], [0.009, 5.566, 5.86], [-5.889, 6.919, 5.867], [-1.96, 6.947, 5.897], [-9.82, 6.932, 5.887], [-1.94, 1.393, 5.884], [-3.882, 4.141, 7.834], [0.019, 4.205, 7.816], [-7.883, 4.163, 7.845], [-5.896, 2.819, 7.848], [-5.905, 8.297, 7.816], [-7.873, 9.676, 7.891], [-1.904, 2.777, 7.847], [-9.834, 8.285, 7.871], [0.017, 5.703, 9.697], [-5.891, 6.813, 9.689], [-3.88, 5.524, 9.783], [-1.978, 7.03, 9.838], [-7.902, 5.498, 9.839], [-1.886, 1.45, 9.856], [-9.87, 6.892, 9.849], [-7.858, 10.976, 9.927], [0.071, 4.497, 11.68], [-5.821, 7.991, 11.716], [1.762, 2.746, 11.812], [-1.878, 2.872, 11.856], [-3.901, 4.394, 11.898], [-7.955, 4.216, 11.889], [-7.797, 9.514, 11.941], [-1.921, 8.305, 11.94], [-2.998, 6.375, 13.965], [-6.236, 4.754, 13.989], [-3.586, 2.372, 14.002], [3.145, 5.597, 14.063], [-9.051, 7.144, 14.071], [-0.222, 3.743, 14.13], [-5.795, 8.886, 14.123], [-0.886, 6.008, 15.348], [-3.626, 8.47, 15.394], [1.971, 3.7, 15.424], [-6.95, 6.876, 15.401], [-10.406, 5.396, 15.448], [-4.188, 4.486, 15.45], [-1.507, 2.054, 15.531], [-5.491, 2.646, 17.021], [-4.905, 6.617, 17.015], [-8.273, 5.052, 17.02], [1.179, 5.785, 17.047], [-2.155, 4.218, 17.048], [-7.731, 8.989, 17.048], [0.639, 1.865, 17.064], [3.314, 5.544, 18.509], [-8.991, 7.143, 18.497], [-3.415, 2.365, 18.519], [-0.056, 3.96, 18.527], [-6.189, 4.756, 18.49], [-2.832, 6.342, 18.506], [-5.619, 8.729, 18.483], [-0.762, 6.072, 20.047], [-1.319, 2.107, 20.048], [-3.543, 8.452, 20.027], [-4.116, 4.489, 20.043], [-10.255, 5.292, 20.017], [-6.894, 6.869, 20.02], [2.055, 3.7, 20.031], [1.339, 5.802, 21.565], [0.798, 1.858, 21.552], [-5.391, 2.638, 21.582], [-2.037, 4.213, 21.583], [-8.162, 5.033, 21.551], [-4.823, 6.6, 21.564], [-7.597, 8.983, 21.535]]}}], "notes_on_the_results": {"notes": ["at electron barriers under 0.13 eV the Fermi level is inside r²SCAN's own conduction band, whose electrons may hold the barrier up", "in 1 of its 4 cells the two crystals have mixed, so the interface isn't abrupt: the barrier there is that of the mixed layer found, and not of the contact's own crystal and face, and the interface energy includes the heat of that reaction, as far as this thin cell and short search let it go", "the search could add or remove atoms at the chemical potentials given, as if from a reservoir, and the interface energy includes what that gained; had the two crystals been their only source, with pure elements left over, the same cells would give 1.88 J/m², or less if those elements reacted in turn"]}, "run_times": ["structure search with the learned potential PET-MAD, 5 runs (75 to 178 atoms): 405 to 684 s each on 16 vCPUs (AMD EPYC).", "r²SCAN relaxation in our DFT code, 4 runs (75 to 178 atoms): 76 to 219 s each on 16 vCPUs (Intel Xeon).", "r²SCAN single point in our DFT code (75 atoms): 156 s on 16 vCPUs (Intel Xeon).", "r²SCAN single point in our DFT code, 3 runs (120 to 178 atoms): 155 to 237 s each on 16 vCPUs (Intel Xeon)."]}